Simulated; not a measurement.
{"formula": "MnIrBr6", "space_group": "P-31m", "property": "orbital make-up of the electronic states", "method": {"name": "r²SCAN+U+rVV10 (U = 1.7 eV on Mn), with Löwdin's projections of the states", "program": "our DFT code", "known_error": "In our tests on eleven compounds of Cr to Ni, VASP's U, which acts on other orbitals than our DFT code's, gave the d states 1 to 9 points more of the valence edge, in one made the lowest empty state another band's, and moved the d states' centre up by up to 0.4 eV and the anion's p down by up to 0.6 in the five where those were compared, while another choice of orbitals often changes a share by 10 to 60% of itself."}, "notes": ["Our DFT code projects the states on free atoms' orbitals, made orthogonal by Löwdin's method, and our own script averages over energy, so counts and shares are approximate.", "A shell's centre is the mean energy of the middle 80% of its filled states, over all its element's atoms, and its marks are the means around their 10% and 90% points. Its count includes its share of the bonds, so a formally empty shell has one too.", "Energies are from the Fermi level, and states are counted down to −12 eV, or −17 for Br 4p. A shell may have gaps between its marks, so its centre is a mean and needn't be a level. Weight in a distant band can pull a mark far out, and the centre too.", "The U lowers the filled states of the shell that it acts on and raises the empty ones, so these figures depend on its size.", "Densities of states are of both spins, and are converged to about 5%, except beside narrow peaks and in dips. Those at the Fermi level are averaged over about 0.1 eV, so beside a steep edge they take in its tail.", "The rest of the states lies in shells that aren't named, such as most elements' outer s, or in no orbital, as between the atoms. Most metals' empty p shells aren't projected on, so their neighbours' counts and shares take in part of that weight.", "These states are calculated without spin–orbit coupling, which would split Br 4p and Ir 5d.", "The remaining notes are on the crystal's structure and ground state.", "The magnetic orders were compared without spin–orbit coupling, which is strong on Ir, and can change which is lowest.", "r²SCAN+U+rVV10 can choose the wrong magnetic order, or give one to a crystal that really has none."], "caution": "The crystal's structure or ground state is in some doubt; see the notes after the results.", "structure": {"cell": {"a": 6.393, "c": 6.301}, "sites": [["Mn", "1a", 0, 0, 0], ["Ir", "1b", 0, 0, 0.5], ["Br", "6k", 0.3142, 0, 0.267]], "relaxed_in": "r²SCAN+U+rVV10 (U = 1.7 eV on Mn)", "starting_structure": "a calculated one from the Alexandria database"}, "values": {"filled_shells": {"Mn 3d": {"electrons_per_atom": 5.2, "centre_eV": -3.67, "lower_mark_eV": -4.7, "upper_mark_eV": -1.4}, "Ir 5d": {"electrons_per_atom": 7.5, "centre_eV": -2.74, "lower_mark_eV": -4.8, "upper_mark_eV": -0.4}, "Br 4p": {"electrons_per_atom": 5.3, "centre_eV": -2.55, "lower_mark_eV": -4.8, "upper_mark_eV": -0.6}}, "states_at_the_fermi_level_per_eV_per_atom": 0.52, "mean_states_per_eV_per_atom_in_ranges_from_the_fermi_level": {"−1.5 to 0 eV": 1.05, "−0.3 to 0 eV": 0.49, "0 to 0.3 eV": 0.34, "0 to 1.5 eV": 0.084}, "shares_at_the_fermi_level_percent": {"Br 4p": 55, "Ir 5d": 37, "Mn 3d": 7, "the rest": 1}, "states_at_the_fermi_level_per_eV_per_atom_of_its_element": {"Mn 3d": 0.28, "Ir 5d": 1.56, "Br 4p": 0.38}}, "ground_state": {"method": "r²SCAN+U+rVV10", "program": "our DFT code", "energy_above_hull_meV_per_atom": 47, "magnetic_order": "ferrimagnetic"}, "notes_on_the_results": {"notes": ["Within 1.5 eV of the Fermi level the density of states, per eV and atom and averaged over about 0.1 eV, is highest (1.77) at −0.55 eV. It stays above half of that from −0.93 to −0.33 eV. Within 1.5 eV of the Fermi level it is lowest (0.000) at +1.25 eV.", "The remaining notes are on the crystal's structure and ground state.", "The crystal's relaxation began in space group C2/m with 8 atoms in the primitive cell, and ended within 0.03 Å of the higher symmetry of space group P-31m.", "The electrons with a U may settle in several states, and this is the lowest that a search found in this cell.", "The crystal comes out as a metal with its U, which suits insulators: a U favours moments, and an order of charges or orbitals that would open a gap can be missed.", "Spin–orbit coupling takes the ground state's density of states at the Fermi level from 0.52 to 0.31 per eV per atom. So large a change may come from a sharp peak, and is then unreliable."]}, "run_times": {"this_property": ["Our DFT code, r²SCAN+U+rVV10 single point with density of states (8 atoms, 294 k-points, 1,584-point k-mesh for the density of states, spin-polarised): 95 s on 16 vCPUs (Intel Xeon)."]}}